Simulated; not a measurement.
{"formula": "HoH3", "space_group": "P-3c1", "property": "Seebeck coefficient against doping and temperature", "of": {"carriers": "holes"}, "method": {"name": "Boltzmann equation at a constant relaxation time, on r²SCAN's bands with spin–orbit coupling", "program": "VASP 6.6.1 and BoltzTraP2 26.3.1", "known_error": "In our tests on six undoped semimetals at 300 K, it had the wrong sign in four, and missed the measured coefficients by 9 to 177 μV/K. In later tests with our DFT code on ScAs and WSi₂, whose bands overlap by over 1 eV, it had the right signs, and missed their small coefficients by up to 7 μV/K. In our tests on 18 doped crystals with gaps under 1 eV in r²SCAN, it missed 76 measured coefficients by 24 μV/K in the median, and nine in ten by under 100."}, "notes": ["The bands are VASP's, with its own PAW files, since our DFT code can't give spin–orbit coupling with the PAW files that we made to hold 4f in the core. So their gap without the coupling can differ from the ground state's.", "BoltzTraP2 interpolated the bands from 88 k-points that symmetry leaves distinct, and misses further points near the edges by about 3 meV.", "The undoped values hang on the gap, and the coefficient above all on the assumption that electrons and holes have the same relaxation time.", "Each mass is that of one parabolic band with as many holes and the same conductivity or Seebeck coefficient. Those are of the holes alone, and count the undoped crystal's own among them.", "The values without an axis are for grains of all orientations side by side.", "While one sign of carrier conducts, the coefficient depends on how the relaxation time changes with energy, and not on its length. The second set of values has scattering in proportion to the density of states, which in doped crystals missed measurements by more, nearly always falling short, and sometimes had the wrong sign.", "Doping only moves the Fermi level in the static crystal's bands, which is crude at 10²¹ per cm³. Phonon drag and polarons are left out, and whether the crystal can be so doped or so heated isn't calculated.", "The remaining notes are on the crystal's structure and ground state.", "Ho is calculated as trivalent, with its 4f electrons held in the core, so their moment and levels are left out. Its PAW file is pslibrary's, regenerated with an added f projector that was set by agreement with VASP."], "caution": "Some of these results are doubtful; see the notes after them.", "values": {"net_doping_per_cm3": [1e+18, 1e+19, 1e+20, 1e+21], "seebeck_coefficient_microvolt_per_K": {"300 K": [16, 61, 47, null], "600 K": [15, 38, 85, null], "900 K": [14, 29, 98, null]}, "seebeck_coefficient_with_scattering_by_density_of_states_microvolt_per_K": {"300 K": [46, 84, 27, null], "600 K": [39, 54, 56, null], "900 K": [35, 44, 67, null]}, "seebeck_coefficient_by_axis_microvolt_per_K": {"a": {"300 K": [8, 55, 47, null], "600 K": [7, 30, 85, null], "900 K": [6, 22, 98, null]}, "c": {"300 K": [30, 72, 46, null], "600 K": [31, 52, 84, null], "900 K": [30, 44, 100, null]}}, "conductivity_over_relaxation_time_1e18_per_ohm_m_s": {"300 K": [1.6, 1.7, 7.9, null], "600 K": [3.3, 3.4, 8.0, null], "900 K": [5.2, 5.3, 8.7, null]}, "conductivity_over_relaxation_time_by_axis_1e18_per_ohm_m_s": {"a": {"300 K": [1.6, 1.7, 7.6, null], "600 K": [3.3, 3.4, 7.7, null], "900 K": [5.2, 5.3, 8.4, null]}, "c": {"300 K": [1.6, 1.8, 8.5, null], "600 K": [3.4, 3.5, 8.6, null], "900 K": [5.3, 5.4, 9.2, null]}}, "undoped_seebeck_coefficient_microvolt_per_K": {"300 K": 10, "600 K": 12, "900 K": 12}, "undoped_seebeck_coefficient_with_scattering_by_density_of_states_microvolt_per_K": {"300 K": 41, "600 K": 38, "900 K": 34}, "undoped_seebeck_coefficient_by_axis_microvolt_per_K": {"a": {"300 K": 2, "600 K": 4, "900 K": 4}, "c": {"300 K": 25, "600 K": 28, "900 K": 28}}, "undoped_conductivity_over_relaxation_time_1e18_per_ohm_m_s": {"300 K": 1.6, "600 K": 3.3, "900 K": 5.2}, "undoped_conductivity_over_relaxation_time_by_axis_1e18_per_ohm_m_s": {"a": {"300 K": 1.6, "600 K": 3.3, "900 K": 5.2}, "c": {"300 K": 1.6, "600 K": 3.4, "900 K": 5.2}}, "undoped_carriers_of_each_sign_per_cm3": {"300 K": 1.1e+19, "600 K": 2.3e+19, "900 K": 3.7e+19}, "fermi_level_below_the_valence_band_top_eV": {"300 K": [-0.01, 0.01, 0.16, null], "600 K": [0.0, 0.01, 0.15, null], "900 K": [0.0, 0.02, 0.14, null]}, "conductivity_mass_in_electron_masses": {"300 K": [0.37, 0.36, 0.36, null], "600 K": [0.36, 0.36, 0.36, null], "900 K": [0.36, 0.36, 0.37, null]}, "seebeck_mass_in_electron_masses": {"300 K": [0.51, 0.49, 0.34, null], "600 K": [0.39, 0.39, 0.35, null], "900 K": [0.37, 0.37, 0.36, null]}, "highest_power_factor_over_relaxation_time_1e10_W_per_m_K2_s": {"300 K": 2.3, "600 K": 5.9, "900 K": 11}, "doping_at_that_power_factor_per_cm3": {"300 K": 4e+19, "600 K": 1e+20, "900 K": 2e+20}, "seebeck_coefficient_at_that_power_factor_microvolt_per_K": {"300 K": 83, "600 K": 77, "900 K": 81}, "gap_of_these_bands_eV": 0.02}, "structure": {"cell": {"a": 6.264, "c": 6.54}, "sites": [["Ho", "6f", 0.3373, 0, 0.25], ["H", "2a", 0, 0, 0.25], ["H", "4d", "1/3", "2/3", 0.1877], ["H", "12g", 0.0317, 0.3526, 0.9092]], "relaxed_in": "r²SCAN", "starting_structure": "a measured one, of the deuterated compound, from the Crystallography Open Database"}, "ground_state": {"method": "r²SCAN", "program": "our DFT code", "energy_above_hull_meV_per_atom": 0, "magnetic_order_without_4f_moments": "none"}, "notes_on_the_results": {"notes": ["The undoped crystal's own electrons and holes change the coefficient by 10 μV/K or more up to 10¹⁹ per cm³ at 300 K, up to 10¹⁹ at 600 K and up to 10²⁰ at 900 K, and the second set's often at heavier doping and lower temperature too. Those values hang on the gap, and on giving electrons and holes the same relaxation time. r²SCAN usually makes a gap too narrow. In our DFT code and without spin–orbit coupling, HSE06 gives these bands a gap of 0.18 eV.", "The bands have a gap of 0.02 eV, against a gap or overlap of under 0.05 eV without spin–orbit coupling. A narrow gap or an overlap can change much with the method, and these results with it. The 4f electrons of Ho are held in the core. That leaves out their moments, which would scatter the carriers, and their levels, which may lie in the gap and trap them.", "Within 0.3 eV of their top, the valence bands have maxima at a point near k = (0.01, 0.04, 0.02) (one valley). Here k is in the reciprocal axes of the conventional cell. Valleys with a barrier of under 15 meV between them count as one.", "If the real crystal has a gap, even HSE06 may leave it too narrow or closed, since the structure was relaxed without one, which can move the bonds that set it.", "A null Seebeck coefficient at one doping is where the Fermi level would lie over 0.5 eV beyond the gap, which wasn't calculated.", "The highest power factor is sought among the dopings of 10¹⁷ to 10²¹ per cm³ that give the coefficient the carriers' own sign, and leave the Fermi level within 0.5 eV of the gap. At 300, 600 and 900 K its coefficient is under 100 μV/K in size, so the carriers' own conduction of heat would leave a poor thermoelectric.", "The remaining notes are on the crystal's structure and ground state.", "The ground state's bands, in r²SCAN, touch or overlap only slightly, and that functional can close a real gap."]}, "run_times": {"this_property": ["VASP, r²SCAN single point, 2 runs (24 atoms): 98 s (3×3×3 k-mesh, light settings) and 7.2 min (288 k-points) on 4 vCPUs (AMD EPYC).", "VASP, r²SCAN single point with band energies (24 atoms, 243 k-points, bands at 376 k-points): 13 min on 16 vCPUs (AMD EPYC).", "VASP, r²SCAN+SOC single point with band energies, 3 runs (24 atoms, 336 k-points): from 31 min (bands at 27 k-points) to 62 min (bands at 46 k-points) on 16 vCPUs, summing to 2.2 h.", "BoltzTraP2, band interpolation and Boltzmann transport (24 atoms, 4 bands, 88 irreducible k-points): 2 s on 4 vCPUs (AMD EPYC).", "BoltzTraP2, band interpolation and search for valleys (24 atoms, 4 bands, 88 irreducible k-points): 2 s on 4 vCPUs (AMD EPYC).", "Together these used 39 vCPU-hours."]}}